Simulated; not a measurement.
{"formula": "RbCa(CO3)F", "space_group": "P-62m", "property": "electronic permittivity and Born charges", "method": {"name": "HSE06 perturbation theory, with the ions held, on the structure from r²SCAN", "program": "dft", "known_error": "In our tests of HSE06 on 19 crystals without moments, the electronic permittivity was typically 2% from the measured one, and at worst 35% too low."}, "notes": ["The indices and the reflectance, at normal incidence, hold well below the gap and above the vibrations, and the polarisability is by Clausius and Mossotti's relation. A single permittivity is a mean over directions, and the single index and the reflectance follow from the mean electronic permittivity. The principal indices are listed lowest first, and the birefringence is their spread.", "Tensors have x along a and y in the plane of a and b, and a Born tensor is that of the atom at its site's listed position, with a row for each direction of the field. An element's sites are numbered in the structure's order.", "The structure's stability wasn't tested in HSE06.", "The remaining notes are on the crystal's structure and ground state.", "The gap in r²SCAN is typically 20 to 30% too narrow, by our tests."], "structure": {"cell": {"a": 9.163, "c": 4.433}, "sites": [["Rb", "3f", 0.2812, 0, 0], ["Ca", "3g", 0.6125, 0, 0.5], ["C", "1b", 0, 0, 0.5], ["C", "2d", "1/3", "2/3", 0.5], ["O", "3g", 0.8599, 0, 0.5], ["O", "6k", 0.2054, 0.516, 0.5], ["F", "3f", 0.6157, 0, 0]], "relaxed_in": "r²SCAN", "starting_structure": "a measured one from the Crystallography Open Database"}, "values": {"electronic_permittivity": 2.28, "refractive_index": 1.51, "principal_refractive_indices": [1.44, 1.544, 1.544], "birefringence": 0.104, "reflectance_below_the_gap": 0.041, "electronic_polarisability_Å3_per_formula_unit": 7.68, "electronic_permittivity_tensor": [[2.38, 0, 0], [0, 2.38, 0], [0, 0, 2.07]], "born_charges_e": [{"site": "Rb", "mean": 1.25, "tensor": [[1.23, 0, 0], [0, 1.21, 0], [0, 0, 1.31]]}, {"site": "Ca", "mean": 2.39, "tensor": [[2.35, 0, 0], [0, 2.49, 0], [0, 0, 2.32]]}, {"site": "C1", "mean": 2.25, "tensor": [[3.24, 0, 0], [0, 3.24, 0], [0, 0, 0.25]]}, {"site": "C2", "mean": 2.07, "tensor": [[2.98, 0.06, 0], [-0.06, 2.98, 0], [0, 0, 0.25]]}, {"site": "O1", "mean": -1.58, "tensor": [[-2.8, 0, 0], [0, -1.14, 0], [0, 0, -0.82]]}, {"site": "O2", "mean": -1.48, "tensor": [[-1.57, -0.36, 0], [-0.29, -2.18, 0], [0, 0, -0.69]]}, {"site": "F", "mean": -1.22, "tensor": [[-1.02, 0, 0], [0, -0.94, 0], [0, 0, -1.69]]}]}, "ground_state": {"method": "r²SCAN", "program": "dft", "energy_above_hull_meV_per_atom": 0, "magnetic_order": "none"}, "run_times": {"this_property": ["HSE06 single point (21 atoms, 16 k-points): 15 s on 16 vCPUs (AMD EPYC).", "HSE06 DFPT permittivity and Born charges with their ground state (21 atoms, 16 k-points, further k-points of its own for the field's response): 1.9 min on 16 vCPUs (AMD EPYC).", "Together these used 34 vCPU-minutes."]}}